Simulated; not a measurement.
{"formula": "KCl", "space_group": "Fm-3m", "property": "relaxed structure and ground state", "method": {"name": "SCAN", "program": "VASP 6.6.1", "in_general": "The crystal is relaxed with density functional theory in VASP, a plane-wave PAW code, using SCAN, a meta-GGA functional, with spin. DFT starts from a learned potential's guess (PET-MAD or PET-OMat) where that lies near the starting structure, and from the starting structure too where the guess goes far. A few collinear magnetic orders are tried wherever a moment survives, and the relaxation keeps the starting symmetry unless such an order lowers it. All this is at 0 K, for perfectly ordered crystals, without zero-point energy, spin–orbit coupling, a Hubbard U or long-range dispersion forces. VASP gives the energies, forces and stresses, and our own optimiser moves the atoms and the cell, with the stress corrected for the finite cutoff."}, "structure": {"cell": {"a": 6.246}, "sites": [["K", "4a", 0, 0, 0], ["Cl", "4b", 0.5, 0.5, 0.5]], "relaxed_in": "SCAN", "starting_structure": "a measured one from the Crystallography Open Database", "before_relaxation": {"space_group": "Fm-3m", "cell": {"a": 6.288}, "sites": [["K", "4a", 0, 0, 0], ["Cl", "4b", 0.5, 0.5, 0.5]]}}, "values": {"volume_Å3_per_atom": 30.46, "density_g_per_cm3": 2.03, "formation_energy_eV_per_atom": -2.256, "band_gap_eV": 5.86, "least_direct_gap_eV": 5.86, "magnetic_order": "none"}, "measured": ["Measured at 298 K: a = 6.288 Å (Walker et al., American Mineralogist 89, 204, 2004; COD 9003112). The relaxed volume is 2.0% smaller."], "notes_on_the_results": {"notes": ["Relaxed KCl: space group Fm-3m, 2 atoms in the primitive cell, 30.46 Å³ per atom, 2.03 g/cm³", "Neighbours: K has 6 Cl at 3.12 Å [KCl₆ octahedron]. Cl has 6 K at 3.12 Å.", "Formation energy: −2.256 eV per atom, from bcc K (space group Im-3m) and Cl₂ molecules.", "Magnetism: no moments survive from a start with parallel spins.", "Band gap (SCAN): 5.86 eV, direct, at Γ."]}, "run_times": {"this_calculation": ["VASP, SCAN single point, 2 runs (2 atoms): 14 s (4×4×4 k-mesh, spin-polarised, light settings) and 14 s (7×7×7 k-mesh) on 4 vCPUs (Intel Xeon).", "The learned potential PET-OMat, finite-difference Hessian to precondition DFT's relaxation (2 atoms): 11 s on 4 vCPUs (AMD EPYC).", "VASP, SCAN relaxation (2 atoms, 4×4×4 k-mesh, 2 steps): 19 s on 4 vCPUs (Intel Xeon).", "VASP, SCAN single point with band energies (2 atoms, 5×5×5 k-mesh, bands at 47 k-points): 33 s on 4 vCPUs (Intel Xeon).", "Together these used 6.1 vCPU-minutes."]}}